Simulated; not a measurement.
{"formula": "Rb3Ru2O6", "space_group": "R3", "property": "band gap", "method": {"name": "HSE06, without phonons or spin–orbit coupling", "program": "dft", "known_error": "In our one test on a magnet of a 4d or 5d metal HSE06's gap was about 2 eV wider than the measured one, and in 44 magnetic insulators of 3d metals it missed by 0.7 eV on average."}, "notes": ["Whether the gap is direct is judged in the zone of the magnetic cell, which is twice as large as the crystal's primitive cell and folds its bands.", "The remaining notes are on the crystal's structure and ground state.", "r²SCAN can choose the wrong magnetic order, or give one to a crystal that really has none."], "caution": "The crystal's structure or ground state is in some doubt; see the notes after the results.", "structure": {"cell": {"a": 11.309, "c": 10.368}, "sites": [["Rb", "9b", 0.0247, 0.3964, 0], ["Rb", "9b", 0.0647, 0.7039, 0.6761], ["Ru", "3a", 0, 0, 0.1721], ["Ru", "3a", 0, 0, 0.4106], ["Ru", "3a", 0, 0, 0.6715], ["Ru", "3a", 0, 0, 0.9095], ["O", "9b", 0.021, 0.1381, 0.0416], ["O", "9b", 0.0321, 0.1404, 0.5408], ["O", "9b", 0.1481, 0.1246, 0.2853], ["O", "9b", 0.1521, 0.1136, 0.7957]], "relaxed_in": "r²SCAN", "starting_structure": "a guess, made by putting other elements into another crystal's structure, and relaxing or resizing it with learned potentials"}, "values": {"band_gap_eV": 1.58, "gap_type": "direct", "least_direct_gap_eV": 1.58}, "ground_state": {"method": "r²SCAN", "program": "dft", "energy_above_hull_meV_per_atom": 0, "band_gap_eV": 0.69, "magnetic_order": "antiferromagnetic"}, "notes_on_the_results": {"notes": ["The remaining notes are on the crystal's structure and ground state.", "The ground state leaves out spin–orbit coupling, which is strong on Ru, and can change or remove the moments, and with them the order and any gap."]}, "run_times": {"this_property": ["HSE06 single point with band energies (44 atoms, 16 k-points, bands at 4 k-points, spin-polarised): 4.5 min on 32 vCPUs (Intel Xeon)."]}}